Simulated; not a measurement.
{"series": "Selective deposition: PhPO₃H₂ [phenylphosphonic acid] on each surface", "what_changes": "the surface", "about": "These values are gathered from the members' own records, and the series may have further members that aren't given here. A pair of members is compared in the methods that have both. The methods disagree on it if two put it in opposite orders, each by more than any stated margin, and it's otherwise too close to tell if one is within that margin. Signs are counted likewise. A percentage is null where the mean size is within the margin. Agreement between methods doesn't show that they're right.", "quantities": [{"quantity": "the whole molecule's adsorption energy, in eV", "methods_and_checks": ["Plane-wave PAW DFT on slabs in the DFT code. Learned potentials proposed the structures, r²SCAN+rVV10 converged them, and any other method is a single point on those. Energies have no zero-point terms. The fastest of the searched reactions is taken for each member, by transition-state theory at 250 °C and 10 Pa, so its sort can change along the series. No rate can exceed the gas's collisions with a site. A star marks what is bound to the surface, and an amorphous face is one small patch, whose sites may not be typical. A product can fall back until its by-product leaves, or until a further step uses it up, which is assumed to take a second. An H atom that splits off an arriving molecule on a metal is assumed not to return. This method's transition states missed our check against measurements: r²SCAN+rVV10 put 18 of 19, mostly of small molecules on silicon and metals, lower against the gas than experiments do, and was off by 0.38 eV on average (76% of their mean size, or 3.7 decades in a rate at 250 °C), and rev-vdW-DF2 by 0.30 eV (59%). A second check judged r²SCAN+rVV10's mean errors by pass marks that we fixed beforehand. Its measurements are mostly of small molecules, and its desorptions mostly of weakly bound ones, near 200 K. The 55 free-energy barriers to desorption from metals were 22% off, mostly too high, which passes, but is no better than guessing one value for all (rev-vdW-DF2 was 30% off, mostly too low, and misses). Without Au and Ag r²SCAN+rVV10's error is 32%, which would miss. The 31 on bare oxides and graphite were 18% off, which passes (rev-vdW-DF2 was 29% off, and misses). The 20 prefactors of desorption were 1.5 decades off, mostly too high, which only just passes, but is no better than guessing one value for all. The 16 free-energy barriers to a first reaction on metals were 26% off, mostly too low, which misses (rev-vdW-DF2 was 26% off, mostly too low, and misses). The 14 free-energy barriers to a layer's decomposition on metals were 51% off, mostly too high, which misses, and is no better than guessing one value for all (rev-vdW-DF2 was 50% off, and misses). The worst was four times too high, in a perfect layer that left its fragments no free site, and 3 more layers gave no value. The 10 chances that a precursor reacts at a collision were 4.2 decades off, too high in 8, which misses, and is no better than guessing one value for all (rev-vdW-DF2 was 4.0 decades off, too high in 8, and misses). About half of those references are our estimates from the dose that saturates a face, whereas the calculation is for its best site. The 12 chances that H₂ or CH₄ reacts at a collision with a metal were 1.6 decades off, too high in 12, which passes (rev-vdW-DF2 was 1.0 decades off, too high in 10, and passes). The 43 full layers' densities were 27% off, which misses. On metals the outcome was right for 42 of 43 molecules that react on heating, and 18 of 27 that leave whole, which misses. Another 5 of its slowest cases hadn't ended. No rate was checked for a precursor of Mo, Ru or Hf, on a native oxide, or for any precursor on a layer. These are calculated steps on ideal slabs, and no forecast of whether or where a film grows, even where the methods agree. A rule that we built on such steps called 22 of 50 published cases of selective deposition rightly (44%), where always saying “no selectivity” gets 25."], "members": [{"member": "amorphous Al₂O₃ with 7.2 OH per nm²", "note": "One of the face's protons moved to, or well towards, another atom under the bound molecule. The binding includes that, and no barrier to it was searched for.", "r²SCAN+rVV10": -2.56, "rev-vdW-DF2": -2.33, "optB88-vdW": -2.46, "HSE06-D3(BJ)": -2.55, "ωB97M-V": -2.46}, {"member": "amorphous HfO₂ with 6.7 OH per nm²", "r²SCAN+rVV10": -2.12, "rev-vdW-DF2": -1.86, "optB88-vdW": -2.07, "HSE06-D3(BJ)": -2.25, "ωB97M-V": -2.06}, {"member": "amorphous SiO₂ with 4.1 OH per nm²", "r²SCAN+rVV10": -1.68, "rev-vdW-DF2": -1.58, "optB88-vdW": -1.89, "HSE06-D3(BJ)": -1.85, "ωB97M-V": -1.7}, {"member": "bare Cu(111)", "r²SCAN+rVV10": -1.43, "rev-vdW-DF2": -1.06, "optB88-vdW": -1.22}, {"member": "bare Mo(110)", "r²SCAN+rVV10": -4.26, "rev-vdW-DF2": -3.79, "optB88-vdW": -3.56}, {"member": "bare Ru(0001)", "r²SCAN+rVV10": -3.85, "rev-vdW-DF2": -3.3, "optB88-vdW": -3.03}, {"member": "bare TiN(100)", "r²SCAN+rVV10": -2.18, "rev-vdW-DF2": -1.68, "optB88-vdW": -1.86}, {"member": "bare W(110)", "r²SCAN+rVV10": -4.45, "rev-vdW-DF2": -3.86, "optB88-vdW": -3.56}, {"member": "methylated amorphous SiO₂ (a model of SiOCH), with 2.8 Si–CH₃ and 1.4 OH per nm²", "r²SCAN+rVV10": -1.43, "rev-vdW-DF2": -1.32, "optB88-vdW": -1.62, "HSE06-D3(BJ)": -1.55, "ωB97M-V": -1.46}], "agreement": {"margin": 0.03, "all methods": {"on_each_member's_sign": {"agree": 9, "disagree": 0}, "on_each_pair's_order": {"agree": 32, "disagree": 1, "too_close_to_tell": 3}}, "rev-vdW-DF2 against r²SCAN+rVV10": {"on_each_member's_sign": {"agree": 9, "disagree": 0}, "on_each_pair's_order": {"agree": 34, "disagree": 1, "too_close_to_tell": 1}, "mean_difference": 0.353, "mean_absolute_difference_as_percent_of_the_mean_size": 13.3, "mean_absolute_difference_in_changes_between_members_as_percent_of_their_mean_size": 15.9}, "optB88-vdW against r²SCAN+rVV10": {"on_each_member's_sign": {"agree": 9, "disagree": 0}, "on_each_pair's_order": {"agree": 32, "disagree": 1, "too_close_to_tell": 3}, "mean_difference": 0.299, "mean_absolute_difference_as_percent_of_the_mean_size": 14.6, "mean_absolute_difference_in_changes_between_members_as_percent_of_their_mean_size": 35.3}, "HSE06-D3(BJ) against r²SCAN+rVV10": {"on_each_member's_sign": {"agree": 4, "disagree": 0}, "on_each_pair's_order": {"agree": 6, "disagree": 0}, "mean_difference": -0.102, "mean_absolute_difference_as_percent_of_the_mean_size": 5.5, "mean_absolute_difference_in_changes_between_members_as_percent_of_their_mean_size": 14.4}, "ωB97M-V against r²SCAN+rVV10": {"on_each_member's_sign": {"agree": 4, "disagree": 0}, "on_each_pair's_order": {"agree": 6, "disagree": 0}, "mean_difference": 0.0275, "mean_absolute_difference_as_percent_of_the_mean_size": 2.7, "mean_absolute_difference_in_changes_between_members_as_percent_of_their_mean_size": 12.3}}}, {"quantity": "the energy of the fastest reaction's top, from the reactants, in eV", "methods_and_checks": ["Plane-wave PAW DFT on slabs in the DFT code. Learned potentials proposed the structures, r²SCAN+rVV10 converged them, and any other method is a single point on those. Energies have no zero-point terms. The fastest of the searched reactions is taken for each member, by transition-state theory at 250 °C and 10 Pa, so its sort can change along the series. No rate can exceed the gas's collisions with a site. A star marks what is bound to the surface, and an amorphous face is one small patch, whose sites may not be typical. A product can fall back until its by-product leaves, or until a further step uses it up, which is assumed to take a second. An H atom that splits off an arriving molecule on a metal is assumed not to return. This method's transition states missed our check against measurements: r²SCAN+rVV10 put 18 of 19, mostly of small molecules on silicon and metals, lower against the gas than experiments do, and was off by 0.38 eV on average (76% of their mean size, or 3.7 decades in a rate at 250 °C), and rev-vdW-DF2 by 0.30 eV (59%). A second check judged r²SCAN+rVV10's mean errors by pass marks that we fixed beforehand. Its measurements are mostly of small molecules, and its desorptions mostly of weakly bound ones, near 200 K. The 55 free-energy barriers to desorption from metals were 22% off, mostly too high, which passes, but is no better than guessing one value for all (rev-vdW-DF2 was 30% off, mostly too low, and misses). Without Au and Ag r²SCAN+rVV10's error is 32%, which would miss. The 31 on bare oxides and graphite were 18% off, which passes (rev-vdW-DF2 was 29% off, and misses). The 20 prefactors of desorption were 1.5 decades off, mostly too high, which only just passes, but is no better than guessing one value for all. The 16 free-energy barriers to a first reaction on metals were 26% off, mostly too low, which misses (rev-vdW-DF2 was 26% off, mostly too low, and misses). The 14 free-energy barriers to a layer's decomposition on metals were 51% off, mostly too high, which misses, and is no better than guessing one value for all (rev-vdW-DF2 was 50% off, and misses). The worst was four times too high, in a perfect layer that left its fragments no free site, and 3 more layers gave no value. The 10 chances that a precursor reacts at a collision were 4.2 decades off, too high in 8, which misses, and is no better than guessing one value for all (rev-vdW-DF2 was 4.0 decades off, too high in 8, and misses). About half of those references are our estimates from the dose that saturates a face, whereas the calculation is for its best site. The 12 chances that H₂ or CH₄ reacts at a collision with a metal were 1.6 decades off, too high in 12, which passes (rev-vdW-DF2 was 1.0 decades off, too high in 10, and passes). The 43 full layers' densities were 27% off, which misses. On metals the outcome was right for 42 of 43 molecules that react on heating, and 18 of 27 that leave whole, which misses. Another 5 of its slowest cases hadn't ended. No rate was checked for a precursor of Mo, Ru or Hf, on a native oxide, or for any precursor on a layer. These are calculated steps on ideal slabs, and no forecast of whether or where a film grows, even where the methods agree. A rule that we built on such steps called 22 of 50 published cases of selective deposition rightly (44%), where always saying “no selectivity” gets 25."], "members": [{"member": "amorphous Al₂O₃ with 7.2 OH per nm²", "note": "PhPO₃H₂ → PC₆H₆O₃* + H*. A path with no barrier was found. One of the face's protons moved to, or well towards, another atom under the bound molecule. The binding includes that, and no barrier to it was searched for."}, {"member": "amorphous HfO₂ with 6.7 OH per nm²", "note": "OH* + PhPO₃H₂ → C₆H₆O₃P* + H₂O, with further changes of bonds. Bonds other than its own changed too, and the energies include that.", "r²SCAN+rVV10": -2.02, "rev-vdW-DF2": -1.78, "optB88-vdW": -1.95, "HSE06-D3(BJ)": -2.15, "ωB97M-V": -1.93}, {"member": "amorphous SiO₂ with 4.1 OH per nm²", "note": "OH* + PhPO₃H₂ → C₆H₆O₃P* + H₂O. In r²SCAN+rVV10 its products lie 0.24 eV above that top, which can matter more to its rate.", "r²SCAN+rVV10": -0.86, "rev-vdW-DF2": -0.75, "optB88-vdW": -0.98, "HSE06-D3(BJ)": -0.94, "ωB97M-V": -0.79}, {"member": "bare Cu(111)", "note": "PhPO₃H₂ → C₆H₆O₃P* + H*, by O–H scission.", "r²SCAN+rVV10": -0.93, "rev-vdW-DF2": -0.49, "optB88-vdW": -0.62}, {"member": "bare Mo(110)", "note": "PhPO₃H₂ → C₆H₆O₃P* + H*, by O–H scission.", "r²SCAN+rVV10": -4.13, "rev-vdW-DF2": -3.71, "optB88-vdW": -3.46}, {"member": "bare Ru(0001)", "note": "PhPO₃H₂ → C₆H₆O₃P* + H*, by O–H scission.", "r²SCAN+rVV10": -3.63, "rev-vdW-DF2": -3.07, "optB88-vdW": -2.75}, {"member": "bare TiN(100)", "note": "PhPO₃H₂ → C₆H₆O₃P* + H*, by O–H scission, with the H going to the face's N. A path with no barrier was found."}, {"member": "bare W(110)", "note": "PhPO₃H₂ → C₆H₆O₃P* + H*, by O–H scission.", "r²SCAN+rVV10": -4.36, "rev-vdW-DF2": -3.76, "optB88-vdW": -3.43}, {"member": "methylated amorphous SiO₂ (a model of SiOCH), with 2.8 Si–CH₃ and 1.4 OH per nm²", "note": "OH* + PhPO₃H₂ → C₆H₆O₃P* + H₂O.", "r²SCAN+rVV10": -0.48, "rev-vdW-DF2": -0.36, "optB88-vdW": -0.52, "HSE06-D3(BJ)": -0.48, "ωB97M-V": -0.48}], "agreement": {"margin": 0.03, "all methods": {"on_each_member's_sign": {"agree": 7, "disagree": 0}, "on_each_pair's_order": {"agree": 19, "disagree": 1, "too_close_to_tell": 1}}, "rev-vdW-DF2 against r²SCAN+rVV10": {"on_each_member's_sign": {"agree": 7, "disagree": 0}, "on_each_pair's_order": {"agree": 20, "disagree": 1}, "mean_difference": 0.356, "mean_absolute_difference_as_percent_of_the_mean_size": 15.2, "mean_absolute_difference_in_changes_between_members_as_percent_of_their_mean_size": 12.2}, "optB88-vdW against r²SCAN+rVV10": {"on_each_member's_sign": {"agree": 7, "disagree": 0}, "on_each_pair's_order": {"agree": 19, "disagree": 1, "too_close_to_tell": 1}, "mean_difference": 0.386, "mean_absolute_difference_as_percent_of_the_mean_size": 18.4, "mean_absolute_difference_in_changes_between_members_as_percent_of_their_mean_size": 26.8}, "HSE06-D3(BJ) against r²SCAN+rVV10": {"on_each_member's_sign": {"agree": 3, "disagree": 0}, "on_each_pair's_order": {"agree": 3, "disagree": 0}, "mean_difference": -0.07, "mean_absolute_difference_as_percent_of_the_mean_size": 6.2, "mean_absolute_difference_in_changes_between_members_as_percent_of_their_mean_size": 8.4}, "ωB97M-V against r²SCAN+rVV10": {"on_each_member's_sign": {"agree": 3, "disagree": 0}, "on_each_pair's_order": {"agree": 3, "disagree": 0}, "mean_difference": 0.0533, "mean_absolute_difference_as_percent_of_the_mean_size": 4.8, "mean_absolute_difference_in_changes_between_members_as_percent_of_their_mean_size": 5.8}}}, {"quantity": "the fastest reaction's effective free-energy barrier G at 250 °C and 10 Pa, in eV, such that its rate for a site is (kT/h) exp(−G/kT)", "methods_and_checks": ["Plane-wave PAW DFT on slabs in the DFT code. Learned potentials proposed the structures, r²SCAN+rVV10 converged them, and any other method is a single point on those. Energies have no zero-point terms. The fastest of the searched reactions is taken for each member, by transition-state theory at 250 °C and 10 Pa, so its sort can change along the series. No rate can exceed the gas's collisions with a site. A star marks what is bound to the surface, and an amorphous face is one small patch, whose sites may not be typical. A product can fall back until its by-product leaves, or until a further step uses it up, which is assumed to take a second. An H atom that splits off an arriving molecule on a metal is assumed not to return. This method's transition states missed our check against measurements: r²SCAN+rVV10 put 18 of 19, mostly of small molecules on silicon and metals, lower against the gas than experiments do, and was off by 0.38 eV on average (76% of their mean size, or 3.7 decades in a rate at 250 °C), and rev-vdW-DF2 by 0.30 eV (59%). A second check judged r²SCAN+rVV10's mean errors by pass marks that we fixed beforehand. Its measurements are mostly of small molecules, and its desorptions mostly of weakly bound ones, near 200 K. The 55 free-energy barriers to desorption from metals were 22% off, mostly too high, which passes, but is no better than guessing one value for all (rev-vdW-DF2 was 30% off, mostly too low, and misses). Without Au and Ag r²SCAN+rVV10's error is 32%, which would miss. The 31 on bare oxides and graphite were 18% off, which passes (rev-vdW-DF2 was 29% off, and misses). The 20 prefactors of desorption were 1.5 decades off, mostly too high, which only just passes, but is no better than guessing one value for all. The 16 free-energy barriers to a first reaction on metals were 26% off, mostly too low, which misses (rev-vdW-DF2 was 26% off, mostly too low, and misses). The 14 free-energy barriers to a layer's decomposition on metals were 51% off, mostly too high, which misses, and is no better than guessing one value for all (rev-vdW-DF2 was 50% off, and misses). The worst was four times too high, in a perfect layer that left its fragments no free site, and 3 more layers gave no value. The 10 chances that a precursor reacts at a collision were 4.2 decades off, too high in 8, which misses, and is no better than guessing one value for all (rev-vdW-DF2 was 4.0 decades off, too high in 8, and misses). About half of those references are our estimates from the dose that saturates a face, whereas the calculation is for its best site. The 12 chances that H₂ or CH₄ reacts at a collision with a metal were 1.6 decades off, too high in 12, which passes (rev-vdW-DF2 was 1.0 decades off, too high in 10, and passes). The 43 full layers' densities were 27% off, which misses. On metals the outcome was right for 42 of 43 molecules that react on heating, and 18 of 27 that leave whole, which misses. Another 5 of its slowest cases hadn't ended. No rate was checked for a precursor of Mo, Ru or Hf, on a native oxide, or for any precursor on a layer. These are calculated steps on ideal slabs, and no forecast of whether or where a film grows, even where the methods agree. A rule that we built on such steps called 22 of 50 published cases of selective deposition rightly (44%), where always saying “no selectivity” gets 25."], "members": [{"member": "amorphous Al₂O₃ with 7.2 OH per nm²", "note": "PhPO₃H₂ → PC₆H₆O₃* + H*. A path with no barrier was found. In r²SCAN+rVV10 that rate is 10^4.3 s⁻¹. Even unreacted, the molecule stays bound for over a second. One of the face's protons moved to, or well towards, another atom under the bound molecule. The binding includes that, and no barrier to it was searched for.", "r²SCAN+rVV10": 0.91, "rev-vdW-DF2": 0.91, "optB88-vdW": 0.91, "HSE06-D3(BJ)": 0.91, "ωB97M-V": 0.91}, {"member": "amorphous HfO₂ with 6.7 OH per nm²", "note": "OH* + PhPO₃H₂ → C₆H₆O₃P* + H₂O, with further changes of bonds. Bonds other than its own changed too, and the energies include that. In r²SCAN+rVV10 that rate is 10^4.3 s⁻¹.", "r²SCAN+rVV10": 0.91, "rev-vdW-DF2": 0.91, "optB88-vdW": 0.91, "HSE06-D3(BJ)": 0.91, "ωB97M-V": 0.91}, {"member": "amorphous SiO₂ with 4.1 OH per nm²", "note": "OH* + PhPO₃H₂ → C₆H₆O₃P* + H₂O. In r²SCAN+rVV10 its products lie 0.24 eV above that top, which can matter more to its rate. In r²SCAN+rVV10 that rate is 10^4.1 s⁻¹.", "r²SCAN+rVV10": 0.92, "rev-vdW-DF2": 0.97, "optB88-vdW": 0.94, "HSE06-D3(BJ)": 0.94, "ωB97M-V": 0.95}, {"member": "bare Cu(111)", "note": "PhPO₃H₂ → C₆H₆O₃P* + H*, by O–H scission. In r²SCAN+rVV10 that rate is 10^4.3 s⁻¹.", "r²SCAN+rVV10": 0.91, "rev-vdW-DF2": 0.92, "optB88-vdW": 0.91}, {"member": "bare Mo(110)", "note": "PhPO₃H₂ → C₆H₆O₃P* + H*, by O–H scission. In r²SCAN+rVV10 that rate is 10^4.3 s⁻¹. Even unreacted, the molecule stays bound for over a second.", "r²SCAN+rVV10": 0.91, "rev-vdW-DF2": 0.91, "optB88-vdW": 0.91}, {"member": "bare Ru(0001)", "note": "PhPO₃H₂ → C₆H₆O₃P* + H*, by O–H scission. In r²SCAN+rVV10 that rate is 10^4.3 s⁻¹. Even unreacted, the molecule stays bound for over a second.", "r²SCAN+rVV10": 0.91, "rev-vdW-DF2": 0.91, "optB88-vdW": 0.91}, {"member": "bare TiN(100)", "note": "PhPO₃H₂ → C₆H₆O₃P* + H*, by O–H scission, with the H going to the face's N. A path with no barrier was found. In r²SCAN+rVV10 that rate is 10^4.3 s⁻¹. Even unreacted, the molecule stays bound for over a second.", "r²SCAN+rVV10": 0.91, "rev-vdW-DF2": 0.91, "optB88-vdW": 0.91}, {"member": "bare W(110)", "note": "PhPO₃H₂ → C₆H₆O₃P* + H*, by O–H scission. In r²SCAN+rVV10 that rate is 10^4.3 s⁻¹. Even unreacted, the molecule stays bound for over a second.", "r²SCAN+rVV10": 0.91, "rev-vdW-DF2": 0.91, "optB88-vdW": 0.91}, {"member": "methylated amorphous SiO₂ (a model of SiOCH), with 2.8 Si–CH₃ and 1.4 OH per nm²", "note": "OH* + PhPO₃H₂ → C₆H₆O₃P* + H₂O. In r²SCAN+rVV10 that rate is 10^1.0 s⁻¹.", "r²SCAN+rVV10": 1.25, "rev-vdW-DF2": 1.37, "optB88-vdW": 1.23, "HSE06-D3(BJ)": 1.25, "ωB97M-V": 1.25}], "agreement": {"margin": 0.05, "all methods": {"on_each_member's_sign": {"agree": 9, "disagree": 0}, "on_each_pair's_order": {"agree": 8, "disagree": 0, "too_close_to_tell": 28}}, "rev-vdW-DF2 against r²SCAN+rVV10": {"on_each_member's_sign": {"agree": 9, "disagree": 0}, "on_each_pair's_order": {"agree": 8, "disagree": 0, "too_close_to_tell": 28}, "mean_difference": 0.02, "mean_absolute_difference_as_percent_of_the_mean_size": 2.1, "mean_absolute_difference_in_changes_between_members_as_percent_of_their_mean_size": 46.8}, "optB88-vdW against r²SCAN+rVV10": {"on_each_member's_sign": {"agree": 9, "disagree": 0}, "on_each_pair's_order": {"agree": 8, "disagree": 0, "too_close_to_tell": 28}, "mean_difference": 0.0, "mean_absolute_difference_as_percent_of_the_mean_size": 0.5, "mean_absolute_difference_in_changes_between_members_as_percent_of_their_mean_size": 11.5}, "HSE06-D3(BJ) against r²SCAN+rVV10": {"on_each_member's_sign": {"agree": 4, "disagree": 0}, "on_each_pair's_order": {"agree": 3, "disagree": 0, "too_close_to_tell": 3}, "mean_difference": 0.005, "mean_absolute_difference_as_percent_of_the_mean_size": 0.5, "mean_absolute_difference_in_changes_between_members_as_percent_of_their_mean_size": 5.8}, "ωB97M-V against r²SCAN+rVV10": {"on_each_member's_sign": {"agree": 4, "disagree": 0}, "on_each_pair's_order": {"agree": 3, "disagree": 0, "too_close_to_tell": 3}, "mean_difference": 0.0075, "mean_absolute_difference_as_percent_of_the_mean_size": 0.8, "mean_absolute_difference_in_changes_between_members_as_percent_of_their_mean_size": 8.7}}}, {"quantity": "the fastest reaction's barrier from the bound molecule, in eV", "methods_and_checks": ["Plane-wave PAW DFT on slabs in the DFT code. Learned potentials proposed the structures, r²SCAN+rVV10 converged them, and any other method is a single point on those. Energies have no zero-point terms. The fastest of the searched reactions is taken for each member, by transition-state theory at 250 °C and 10 Pa, so its sort can change along the series. No rate can exceed the gas's collisions with a site. A star marks what is bound to the surface, and an amorphous face is one small patch, whose sites may not be typical. A product can fall back until its by-product leaves, or until a further step uses it up, which is assumed to take a second. An H atom that splits off an arriving molecule on a metal is assumed not to return. This method's transition states missed our check against measurements: r²SCAN+rVV10 put 18 of 19, mostly of small molecules on silicon and metals, lower against the gas than experiments do, and was off by 0.38 eV on average (76% of their mean size, or 3.7 decades in a rate at 250 °C), and rev-vdW-DF2 by 0.30 eV (59%). A second check judged r²SCAN+rVV10's mean errors by pass marks that we fixed beforehand. Its measurements are mostly of small molecules, and its desorptions mostly of weakly bound ones, near 200 K. The 55 free-energy barriers to desorption from metals were 22% off, mostly too high, which passes, but is no better than guessing one value for all (rev-vdW-DF2 was 30% off, mostly too low, and misses). Without Au and Ag r²SCAN+rVV10's error is 32%, which would miss. The 31 on bare oxides and graphite were 18% off, which passes (rev-vdW-DF2 was 29% off, and misses). The 20 prefactors of desorption were 1.5 decades off, mostly too high, which only just passes, but is no better than guessing one value for all. The 16 free-energy barriers to a first reaction on metals were 26% off, mostly too low, which misses (rev-vdW-DF2 was 26% off, mostly too low, and misses). The 14 free-energy barriers to a layer's decomposition on metals were 51% off, mostly too high, which misses, and is no better than guessing one value for all (rev-vdW-DF2 was 50% off, and misses). The worst was four times too high, in a perfect layer that left its fragments no free site, and 3 more layers gave no value. The 10 chances that a precursor reacts at a collision were 4.2 decades off, too high in 8, which misses, and is no better than guessing one value for all (rev-vdW-DF2 was 4.0 decades off, too high in 8, and misses). About half of those references are our estimates from the dose that saturates a face, whereas the calculation is for its best site. The 12 chances that H₂ or CH₄ reacts at a collision with a metal were 1.6 decades off, too high in 12, which passes (rev-vdW-DF2 was 1.0 decades off, too high in 10, and passes). The 43 full layers' densities were 27% off, which misses. On metals the outcome was right for 42 of 43 molecules that react on heating, and 18 of 27 that leave whole, which misses. Another 5 of its slowest cases hadn't ended. No rate was checked for a precursor of Mo, Ru or Hf, on a native oxide, or for any precursor on a layer. These are calculated steps on ideal slabs, and no forecast of whether or where a film grows, even where the methods agree. A rule that we built on such steps called 22 of 50 published cases of selective deposition rightly (44%), where always saying “no selectivity” gets 25."], "members": [{"member": "amorphous HfO₂ with 6.7 OH per nm²", "note": "OH* + PhPO₃H₂ → C₆H₆O₃P* + H₂O, with further changes of bonds. Bonds other than its own changed too, and the energies include that.", "r²SCAN+rVV10": 0.1, "rev-vdW-DF2": 0.08, "optB88-vdW": 0.12, "HSE06-D3(BJ)": 0.1, "ωB97M-V": 0.13}, {"member": "amorphous SiO₂ with 4.1 OH per nm²", "note": "OH* + PhPO₃H₂ → C₆H₆O₃P* + H₂O. In r²SCAN+rVV10 its products lie 0.24 eV above that top, which can matter more to its rate.", "r²SCAN+rVV10": 0.82, "rev-vdW-DF2": 0.83, "optB88-vdW": 0.91, "HSE06-D3(BJ)": 0.9, "ωB97M-V": 0.9}, {"member": "bare Cu(111)", "note": "PhPO₃H₂ → C₆H₆O₃P* + H*, by O–H scission.", "r²SCAN+rVV10": 0.5, "rev-vdW-DF2": 0.57, "optB88-vdW": 0.6}, {"member": "bare Mo(110)", "note": "PhPO₃H₂ → C₆H₆O₃P* + H*, by O–H scission.", "r²SCAN+rVV10": 0.13, "rev-vdW-DF2": 0.09, "optB88-vdW": 0.1}, {"member": "bare Ru(0001)", "note": "PhPO₃H₂ → C₆H₆O₃P* + H*, by O–H scission.", "r²SCAN+rVV10": 0.22, "rev-vdW-DF2": 0.23, "optB88-vdW": 0.29}, {"member": "bare W(110)", "note": "PhPO₃H₂ → C₆H₆O₃P* + H*, by O–H scission.", "r²SCAN+rVV10": 0.09, "rev-vdW-DF2": 0.1, "optB88-vdW": 0.13}, {"member": "methylated amorphous SiO₂ (a model of SiOCH), with 2.8 Si–CH₃ and 1.4 OH per nm²", "note": "OH* + PhPO₃H₂ → C₆H₆O₃P* + H₂O.", "r²SCAN+rVV10": 0.95, "rev-vdW-DF2": 0.96, "optB88-vdW": 1.1, "HSE06-D3(BJ)": 1.07, "ωB97M-V": 0.98}], "agreement": {"margin": 0.03, "all methods": {"on_each_member's_sign": {"agree": 7, "disagree": 0}, "on_each_pair's_order": {"agree": 18, "disagree": 0, "too_close_to_tell": 3}}, "rev-vdW-DF2 against r²SCAN+rVV10": {"on_each_member's_sign": {"agree": 7, "disagree": 0}, "on_each_pair's_order": {"agree": 18, "disagree": 0, "too_close_to_tell": 3}, "mean_difference": 0.00714, "mean_absolute_difference_as_percent_of_the_mean_size": 6.0, "mean_absolute_difference_in_changes_between_members_as_percent_of_their_mean_size": 8.9}, "optB88-vdW against r²SCAN+rVV10": {"on_each_member's_sign": {"agree": 7, "disagree": 0}, "on_each_pair's_order": {"agree": 18, "disagree": 0, "too_close_to_tell": 3}, "mean_difference": 0.0629, "mean_absolute_difference_as_percent_of_the_mean_size": 17.8, "mean_absolute_difference_in_changes_between_members_as_percent_of_their_mean_size": 17.1}, "HSE06-D3(BJ) against r²SCAN+rVV10": {"on_each_member's_sign": {"agree": 3, "disagree": 0}, "on_each_pair's_order": {"agree": 3, "disagree": 0}, "mean_difference": 0.0667, "mean_absolute_difference_as_percent_of_the_mean_size": 10.7, "mean_absolute_difference_in_changes_between_members_as_percent_of_their_mean_size": 14.1}, "ωB97M-V against r²SCAN+rVV10": {"on_each_member's_sign": {"agree": 3, "disagree": 0}, "on_each_pair's_order": {"agree": 3, "disagree": 0}, "mean_difference": 0.0467, "mean_absolute_difference_as_percent_of_the_mean_size": 7.5, "mean_absolute_difference_in_changes_between_members_as_percent_of_their_mean_size": 5.9}}}]}